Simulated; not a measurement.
{"formula": "Sc2PtSe", "space_group": "Cmcm", "property": "orbital make-up of the electronic states", "method": {"name": "r²SCAN, with Löwdin's projections of the states", "program": "our DFT code", "known_error": "In our tests on 61 crystals, our DFT code and VASP agreed within 0.05 eV on a centre and 1 point on a share nine times in ten, but another choice of orbitals often changes a share by 10 to 60% of itself, and typically moves a centre by 0.1 eV, or by 0.3 for an early metal's d and 0.7 for a metal's p."}, "notes": ["Our DFT code projects the states on free atoms' orbitals, made orthogonal by Löwdin's method, and our own script averages over energy, so counts and shares are approximate.", "A shell's centre is the mean energy of the middle 80% of its filled states, over all its element's atoms, and its marks are the means around their 10% and 90% points. Its count includes its share of the bonds, so a formally empty shell has one too.", "Energies are from the Fermi level, and states are counted down to −12 eV, or −17 for Sc 3d and Se 4p. A shell may have gaps between its marks, so its centre is a mean and needn't be a level. Weight in a distant band can pull a mark far out, and the centre too.", "Densities of states are of both spins, and are converged to about 5%, except beside narrow peaks and in dips. Those at the Fermi level are averaged over about 0.1 eV, so beside a steep edge they take in its tail.", "The rest of the states lies in shells that aren't named, such as most elements' outer s, or in no orbital, as between the atoms. Most metals' empty p shells aren't projected on, so their neighbours' counts and shares take in part of that weight.", "The d shell of Sc is wide enough to take in part of the neighbours' states, so its weight in the filled states and at the Fermi level can be too high.", "These states are calculated without spin–orbit coupling, which would split Pt 5d and Se 4p."], "caution": "The crystal's structure or ground state is in some doubt; see the notes after the results.", "structure": {"cell": {"a": 3.693, "b": 21.634, "c": 3.957}, "sites": [["Sc", "4c", 0, 0.0641, 0.25], ["Sc", "4c", 0, 0.327, 0.25], ["Pt", "4c", 0, 0.4513, 0.25], ["Se", "4c", 0, 0.1935, 0.25]], "relaxed_in": "r²SCAN", "starting_structure": "a calculated one from the Alexandria database"}, "values": {"filled_shells": {"Sc 3d": {"electrons_per_atom": 1.8, "centre_eV": -2.81, "lower_mark_eV": -6.1, "upper_mark_eV": -0.2}, "Pt 5d": {"electrons_per_atom": 9.0, "centre_eV": -3.62, "lower_mark_eV": -4.8, "upper_mark_eV": -2.5}, "Se 4p": {"electrons_per_atom": 4.8, "centre_eV": -4.69, "lower_mark_eV": -6.2, "upper_mark_eV": -3.1}}, "states_at_the_fermi_level_per_eV_per_atom": 0.7, "mean_states_per_eV_per_atom_in_ranges_from_the_fermi_level": {"−1.5 to 0 eV": 0.33, "−0.3 to 0 eV": 0.79, "0 to 0.3 eV": 0.62, "0 to 1.5 eV": 0.81}, "shares_at_the_fermi_level_percent": {"Sc 3d": 67, "Pt 5d": 6, "Se 4p": 3, "the rest": 24}, "states_at_the_fermi_level_per_eV_per_atom_of_its_element": {"Sc 3d": 0.94, "Pt 5d": 0.16, "Se 4p": 0.08}}, "ground_state": {"method": "r²SCAN", "program": "our DFT code", "energy_above_hull_meV_per_atom": 16, "magnetic_order": "none"}, "notes_on_the_results": {"notes": ["Within 1.5 eV of the Fermi level the density of states, per eV and atom and averaged over about 0.1 eV, is highest (1.67) at the upper end of that range. Within 1.5 eV of the Fermi level it is lowest (0.041) at the lower end of that range.", "The remaining notes are on the crystal's structure and ground state.", "Spin–orbit coupling takes the ground state's density of states at the Fermi level from 0.70 to 0.54 per eV per atom. So large a change may come from a sharp peak, and is then unreliable."]}, "run_times": {"this_property": ["Our DFT code, r²SCAN single point with density of states (8 atoms, 900 k-points, 5,508-point k-mesh for the density of states): 45 s on 16 vCPUs (AMD EPYC)."]}}